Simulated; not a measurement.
{"formula": "NiPt(BO3)2", "space_group": "R-3", "property": "lattice thermal conductivity", "of": {"temperature_K": 600}, "method": {"name": "the phonons' Boltzmann equation with three-phonon, four-phonon and isotope scattering but none by spins, and wave-like tunnelling between branches, on forces from r²SCAN+U", "program": "The DFT code, phono3py 4.13 and FourPhonon 1.3, with our own scripts for the force constants", "known_error": "In our test of r²SCAN near 300 K on 44 crystals that are bonded in three dimensions, it lay typically 13% above single crystals' measured values and 50% above polycrystals', and one in ten was off by a factor of 2. None of those was a metal or a magnet, or held hydrogen."}, "notes": ["Ni and Pt are ordered here on sites with like surroundings, over which a real sample may mix them at random. The conductivity is the ordered model's. Scattering by disorder is left out, so the disordered alloy's may be several times lower, above all where it mixes unlike masses.", "The conductivity is a mean over directions, for the perfect lattice as it is at 0 K, whether or not that survives to this temperature.", "The force constants were fitted to the forces in 142 randomly displaced supercells, with Born charges found by perturbation theory with PBEsol+U, on the crystal as relaxed in that, with a U of 6.2 eV on Ni.", "The forces are those of the ferromagnetic state that was calculated, at 0 K. Heat that the spins carry is left out, and so is their scattering of phonons. That scattering would lower the lattice's part, above all where the spins are disordered. In our test at 300 K, MnF₂, MnO and MnTe, and NiO and Fe₂O₃ with a U, came out at 0.7 to 1.4 times their measured conductivities, but Cr₂O₃ at 3.4 times.", "The strongest bonds set the cubic forces' share, which says little of a loosely held atom.", "The carriers' medians are weighted by the heat that each mode carries, and that of the free path needn't be the product of the other two. These medians follow whichever modes still carry the heat, so more scattering can raise them.", "Branches are counted from the lowest at each wavevector.", "The phonons' mesh has 1,089 wavevectors, and a listed mode's share of the heat is that of all its equivalent wavevectors together. The modes nearest Γ also stand for the longer waves that the mesh misses, so their shares, and those of the lowest frequencies, depend on the mesh.", "Tunnelling between branches is in the conductivity, and is left out of the shares of the heat and of the medians.", "The heat capacity and the diffusivity too are the vibrations' alone.", "Wavevectors q are in the reciprocal axes of the conventional cell.", "The values leave out spin–orbit coupling.", "The remaining notes are on the crystal's structure and ground state.", "In our tests on oxides of divalent Mn or Ni, the gap in r²SCAN with a U was mostly too narrow, by up to 1.8 eV.", "r²SCAN+U can choose the wrong magnetic order, or give one to a crystal that really has none."], "caution": "The crystal's structure or ground state is in some doubt; see the notes after the results.", "structure": {"cell": {"a": 4.649, "c": 14.558}, "sites": [["Ni", "3a", 0, 0, 0], ["Pt", "3b", 0, 0, 0.5], ["B", "6c", 0, 0, 0.2459], ["O", "18f", 0.0033, 0.2971, 0.2478]], "relaxed_in": "r²SCAN+U (U = 2.4 eV on Ni)", "starting_structure": "a guess, made by putting other elements into another crystal's structure, and relaxing or resizing it with learned potentials"}, "values": {"conductivity_W_per_m_K": 14, "conductivity_by_axis_W_per_m_K": {"a": 16, "b": 16, "c": 9.0}, "isotopically_pure_conductivity_W_per_m_K": 14, "conductivity_in_100_nm_grains_W_per_m_K": 8.7, "conductivity_by_axis_within_one_100_nm_grain_W_per_m_K": {"a": 10, "b": 10, "c": 5.7}, "frequency_below_which_heat_is_carried_in_100_nm_grains_cm-1": {"50%": 112, "90%": 263}, "percent_of_heat_by_the_lowest_three_branches_in_100_nm_grains": 84, "lattice_thermal_diffusivity_mm2_per_s": 3.6, "isochoric_heat_capacity_MJ_per_m3_K": 3.82, "heat_carriers": {"median_free_path_nm": 44, "median_speed_km_per_s": 3.6, "median_lifetime_ps": 11, "percent_of_heat_capacity_that_carries_half_the_heat": 1.1}, "frequency_below_which_heat_is_carried_cm-1": {"50%": 96, "90%": 184}, "percent_of_heat_by_frequency_cm-1": {"0 to 50": 16, "50 to 100": 37, "100 to 150": 31, "150 to 200": 6, "200 to 250": 2, "250 to 300": 3, "over 300": 4}, "percent_of_heat_by_branch": {"1": 23, "2": 39, "3": 28, "4": 1, "5": 1, "6": 0, "7 to 30": 8}, "modes_that_carry_the_most_heat": [{"branch": 2, "at": "q = (1/11, 0, 0)", "equivalent_wavevectors": 6, "frequency_cm-1": 34, "speed_km_per_s": 4.7, "lifetime_ps": 74, "percent_of_heat": 5.3}, {"branch": 3, "at": "q = (1/11, 0, 0)", "equivalent_wavevectors": 6, "frequency_cm-1": 58, "speed_km_per_s": 7.6, "lifetime_ps": 25, "percent_of_heat": 4.7}, {"branch": 2, "at": "q = (1/11, 0, 1/3)", "equivalent_wavevectors": 6, "frequency_cm-1": 37, "speed_km_per_s": 3.6, "lifetime_ps": 73, "percent_of_heat": 2.7}, {"branch": 3, "at": "q = (0, 0, 1/3)", "equivalent_wavevectors": 2, "frequency_cm-1": 43, "speed_km_per_s": 5.5, "lifetime_ps": 56, "percent_of_heat": 2.1}, {"branch": 3, "at": "q = (0, 1/11, 1/3)", "equivalent_wavevectors": 6, "frequency_cm-1": 67, "speed_km_per_s": 6.3, "lifetime_ps": 17, "percent_of_heat": 2.0}, {"branch": 3, "at": "q = (1/11, 0, 1/3)", "equivalent_wavevectors": 6, "frequency_cm-1": 75, "speed_km_per_s": 6.9, "lifetime_ps": 14, "percent_of_heat": 1.9}, {"branch": 1, "at": "q = (0, 1/11, 1/3)", "equivalent_wavevectors": 6, "frequency_cm-1": 39, "speed_km_per_s": 3.8, "lifetime_ps": 45, "percent_of_heat": 1.9}, {"branch": 2, "at": "q = (2/11, 0, 1/3)", "equivalent_wavevectors": 6, "frequency_cm-1": 65, "speed_km_per_s": 4.4, "lifetime_ps": 39, "percent_of_heat": 1.7}], "heat_capacity_weighted_anharmonic_linewidth_percent_of_frequency": 1.8, "cubic_forces_at_classical_thermal_displacements_percent_of_harmonic": 17, "four_phonon_percent_of_heat_carrying_phonons_scattering": 7, "tunnelling_percent_of_conductivity": 2}, "ground_state": {"method": "r²SCAN+U", "program": "dft", "energy_above_hull_meV_per_atom": 0, "magnetic_order": "ferromagnetic", "kind_of_order_is_decided_in_this_method": false}, "notes_on_the_results": {"notes": ["The conductivity would be 8% higher without four-phonon scattering, and unchanged in the relaxation-time approximation.", "Our own correction for the longest sound waves, which phono3py's mesh samples poorly, gives 11% of the conductivity.", "The grains' walls are taken to scatter every phonon. The conductivity in grains includes 0.31 W/(m K) of tunnelling, which was calculated again with the walls' scattering added to the modes' widths. The values by axis within one grain include tunnelling.", "By the fitted force constants, the lowest optical mode at Γ is 228 cm⁻¹, moving the atoms mostly perpendicular to c, with 74% of its kinetic energy on Ni and 21% on Pt; and the lowest mode of the waves that double the cell, at q = (0, 0, 3/2), is 95 cm⁻¹, moving the atoms mostly perpendicular to c, with 71% of its kinetic energy on Pt and 24% on O. A mode can be low because its atoms are heavy, so these shares needn't show which atom is held most loosely.", "A separate calculation of its harmonic spectrum, by frozen waves, found no imaginary mode at its own wavevectors.", "The remaining notes are on the crystal's structure and ground state.", "The magnetic order is undecided, since the lowest states are too close to rank with confidence.", "The gap depends on the order: in r²SCAN+U and on the same k-points, another state, with opposed spins and no net moment, has a gap that is 0.05 eV wider."]}, "run_times": {"this_property": ["Drawing of randomly displaced supercells: 2 s on 4 vCPUs (Intel Xeon).", "r²SCAN+U single point, 118 runs (spin-polarised): from 6 s (50 atoms, 6 k-points) to 26 s (50 atoms, 9 k-points) on 16 vCPUs, summing to 24 min.", "r²SCAN+U single point, 28 runs (spin-polarised): from 10 s (30 atoms, 9 k-points) to 16 s (40 atoms, 9 k-points) on 4 vCPUs (AMD EPYC), summing to 5.8 min.", "PBEsol+U single point, 2 runs (10 atoms, spin-polarised): 4 s (100 k-points) and 7 s (448 k-points) on 4 vCPUs (AMD EPYC).", "PBEsol+U relaxation (10 atoms, 100 k-points, spin-polarised, 5 steps): 6 s on 4 vCPUs (AMD EPYC).", "PBEsol+U single point with band energies (10 atoms, 448 k-points, bands at 141 k-points, spin-polarised): 10 s on 16 vCPUs (AMD EPYC).", "PBEsol+U single point with band energies, 2 runs (10 atoms, 448 k-points, spin-polarised): 8 s (bands at 38 k-points) and 9 s (bands at 49 k-points) on 4 vCPUs (AMD EPYC).", "PBEsol+U DFPT permittivity and Born charges with their ground state (10 atoms, 196 k-points, further k-points of its own for the field's response, spin-polarised): 22 s on 16 vCPUs (AMD EPYC).", "phono3py and FourPhonon, phonon Boltzmann transport with three-phonon scattering and randomly sampled four-phonon processes, after a fit of force constants to given forces (10 atoms, 1,089 three-phonon q-points): 3.9 min on 16 vCPUs (AMD EPYC).", "Together these used 8.1 vCPU-hours."]}}